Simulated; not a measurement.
{"formula": "LaRh(BO3)2", "space_group": "R-3", "property": "phonon spectrum", "method": {"name": "harmonic phonons by finite displacements in r²SCAN", "program": "The DFT code for the forces and phonopy 4.13 for the interpolation, with our own scripts for the force constants and sums", "known_error": "In our tests of r²SCAN on insulators without moments, the highest optical frequency at Γ, without any longitudinal shift, was typically 1.3% from the measured one (91 crystals) and the entropy at 298 K 1.2% (62), with nine in ten within about 6 and 4%, but one soft polar mode was 30% too low."}, "notes": ["The force constants are from frozen waves at 8 distinct wavevectors, on a superlattice that is at least 15 Å across.", "The LO–TO splitting is from Born charges and ε∞ found by perturbation theory with r²SCAN.", "The optical frequencies at Γ are without the shift of the longitudinal modes.", "The sums over the modes are given whether or not the crystal survives to each temperature, and leave out anharmonicity and thermal expansion.", "An instability between the calculated wavevectors could be missed, as could a weak one to a uniform strain.", "The Debye temperature is that of a Debye spectrum with the same mean frequency, and can lie far from the usual one, which rests on the sound waves.", "The dispersion's lines are in the reciprocal axes of the conventional cell, and run from Γ up to the wave that doubles the primitive cell. A point with * is interpolated, which is least sure for the lowest branches, and can make a real mode imaginary. At ζ = 0 the longitudinal modes have their shift for that direction.", "Wavevectors q are in the reciprocal axes of the conventional cell.", "The remaining notes are on the crystal's structure and ground state.", "In our tests on compounds of Rh, Ir, Pd, Pt or Au with oxygen or a halogen, the gap in r²SCAN was typically 30 to 50% narrower than HSE06's, which may itself be too wide."], "structure": {"cell": {"a": 4.892, "c": 16.406}, "sites": [["La", "3a", 0, 0, 0], ["Rh", "3b", 0, 0, 0.5], ["B", "6c", 0, 0, 0.2349], ["O", "18f", 0.0381, 0.2979, 0.2398]], "relaxed_in": "r²SCAN", "starting_structure": "a calculated one from the Alexandria database"}, "values": {"has_imaginary_modes": false, "highest_frequency_cm-1": 1341, "optical_frequencies_at_gamma_cm-1": [97, 97, 157, 202, 202, 227, 227, 234, 267, 396, 396, 411, 419, 419, 462, 637, 637, 647, 647, 737, 747, 943, 945, 1209, 1209, 1258, 1258], "highest_longitudinal_frequency_at_gamma_cm-1": 1341, "frequencies_at_zone_boundary_cm-1": {"q = (0, 1/2, 1)": [55, 79, 104, 127, 143, 176, 177, 229, 232, 243, 270, 296, 366, 380, 385, 388, 428, 430, 638, 644, 657, 660, 738, 743, 947, 950, 1226, 1232, 1255, 1330], "q = (0, 0, 3/2)": [68, 68, 85, 85, 157, 161, 177, 177, 208, 264, 264, 277, 376, 376, 430, 430, 458, 465, 641, 641, 643, 643, 754, 774, 942, 946, 1216, 1216, 1248, 1248], "q = (1/2, 0, 1/2)": [69, 97, 108, 112, 143, 163, 206, 225, 234, 236, 253, 297, 365, 381, 384, 399, 421, 438, 634, 636, 654, 680, 735, 742, 945, 951, 1226, 1252, 1254, 1314]}, "dispersion_cm-1": {"(ζ, 0, 0)": {"ζ = 0": [0, 0, 0, 98, 139, 157, 202, 202, 227, 227, 234, 267, 396, 396, 411, 419, 462, 465, 637, 647, 647, 648, 737, 747, 943, 945, 1209, 1258, 1258, 1341], "ζ = 3/4": [54, 77, 90, 108, 136, 169, 186, 209, 210, 253, 262, 282, 374, 385, 400, 422, 430, 444, 636, 642, 650, 663, 743, 753, 945, 947, 1224, 1240, 1261, 1282], "ζ = 3/2": [55, 79, 104, 127, 143, 176, 177, 229, 232, 243, 270, 296, 366, 380, 385, 388, 428, 430, 638, 644, 657, 660, 738, 743, 947, 950, 1226, 1232, 1255, 1330]}, "(ζ, ζ, 0)": {"ζ = 0": [0, 0, 0, 98, 139, 157, 202, 202, 227, 227, 234, 267, 396, 396, 411, 419, 462, 465, 637, 647, 647, 648, 737, 747, 943, 945, 1209, 1258, 1258, 1341], "ζ = 1/3*": [66, 89, 105, 117, 152, 155, 224, 229, 238, 244, 253, 269, 364, 384, 390, 397, 419, 424, 637, 646, 649, 674, 739, 739, 947, 948, 1226, 1240, 1269, 1316], "ζ = 1/2": [55, 79, 104, 127, 143, 176, 177, 229, 232, 243, 270, 296, 366, 380, 385, 388, 428, 430, 638, 644, 657, 660, 738, 743, 947, 950, 1226, 1232, 1255, 1330]}, "(0, 0, ζ)": {"ζ = 0": [0, 0, 0, 98, 98, 202, 202, 210, 227, 227, 234, 268, 396, 396, 419, 419, 462, 465, 637, 637, 647, 647, 747, 780, 943, 945, 1209, 1209, 1258, 1258], "ζ = 3/4*": [41, 41, 88, 91, 91, 187, 187, 202, 221, 249, 249, 272, 385, 385, 426, 426, 457, 467, 638, 638, 646, 646, 750, 778, 942, 946, 1211, 1211, 1254, 1254], "ζ = 3/2": [68, 68, 85, 85, 157, 161, 177, 177, 208, 264, 264, 277, 376, 376, 430, 430, 458, 465, 641, 641, 643, 643, 754, 774, 942, 946, 1216, 1216, 1248, 1248]}}, "density_of_states": {"bin_width_cm-1": 100, "percent_of_modes": [9, 14, 18, 10, 10, 0, 13, 7, 0, 7, 0, 0, 11, 3]}, "mean_frequency_cm-1": 517, "mean_frequency_by_element_cm-1": {"La": 115, "Rh": 253, "B": 889, "O": 504}, "debye_temperature_of_the_mean_frequency_K": 992, "widest_gap_cm-1": 258, "branch_groups": [{"branches": 12, "range_cm-1": [0, 297], "kinetic_energy_percent": {"O": 53, "La": 24, "Rh": 18}}, {"branches": 6, "range_cm-1": [359, 467], "kinetic_energy_percent": {"O": 72, "B": 15, "Rh": 12}}, {"branches": 4, "range_cm-1": [634, 680], "kinetic_energy_percent": {"O": 91}}, {"branches": 2, "range_cm-1": [735, 780], "kinetic_energy_percent": {"B": 67, "O": 32}}, {"branches": 2, "range_cm-1": [942, 951], "kinetic_energy_percent": {"O": 99}}, {"branches": 4, "range_cm-1": [1209, 1341], "kinetic_energy_percent": {"B": 73, "O": 27}}], "zero_point_energy_meV_per_atom": 96.2, "vibrational_free_energy_meV_per_atom": {"50 K": 96, "100 K": 94, "200 K": 86, "298 K": 72, "600 K": -1, "1000 K": -150}, "vibrational_entropy_J_per_K_mol_atoms": {"50 K": 1.3, "100 K": 4.5, "200 K": 11.0, "298 K": 16.6, "600 K": 29.6, "1000 K": 41.1}, "isochoric_heat_capacity_J_per_K_mol_atoms": {"50 K": 2.7, "100 K": 6.7, "200 K": 12.3, "298 K": 15.8, "600 K": 21.2, "1000 K": 23.4}, "isochoric_specific_heat_at_298_K_J_per_g_K": 0.441, "mean_on_site_force_constant_N_per_m": {"La": 154, "Rh": 513, "B": 602, "O": 332}, "rms_displacement_along_one_axis_at_298_K_Å": {"La": 0.087, "Rh": 0.064, "B": 0.078, "O": 0.096}, "rms_displacement_along_one_axis_at_0_K_Å": {"La": 0.036, "Rh": 0.031, "B": 0.052, "O": 0.058}, "rms_displacement_by_axis_at_298_K_Å": {"La": {"c": 0.075, "perpendicular to c": 0.093}, "Rh": {"c": 0.072, "perpendicular to c": 0.06}, "B": {"c": 0.084, "perpendicular to c": 0.075}, "O": {"c": 0.111, "perpendicular to c": 0.087}}}, "ground_state": {"method": "r²SCAN", "program": "dft", "energy_above_hull_meV_per_atom": 43, "magnetic_order": "none"}, "notes_on_the_results": {"notes": ["The zone's boundary is listed only where a wave doubles the cell. The softest mode there has 67% of its kinetic energy on La, 16% on Rh and 15% on O, and moves the atoms mostly perpendicular to c. La moves furthest."]}, "run_times": {"this_property": ["r²SCAN single point, 13 runs (10 atoms, 256 k-points): 12 to 52 s each on 4 vCPUs (Intel Xeon), summing to 8.5 min.", "r²SCAN single point, 98 runs: from 9 s (20 atoms, 128 k-points) to 2.7 min (40 atoms, 64 k-points) on 16 vCPUs, summing to 61 min.", "r²SCAN DFPT permittivity and Born charges with their ground state (10 atoms, 196 k-points, further k-points of its own for the field's response): 9 s on 16 vCPUs (Intel Xeon).", "phonopy, phonon spectrum and thermal properties from given force constants (10 atoms): 6 s on 4 vCPUs (AMD EPYC).", "phonopy, phonon density of states from given force constants (10 atoms): 4 s on 4 vCPUs (AMD EPYC).", "phonopy, phonon dispersion from given force constants (10 atoms): 2 s on 4 vCPUs (AMD EPYC).", "Together these used 17 vCPU-hours."]}}